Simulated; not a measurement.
{"formula": "La3BiO7", "space_group": "Cmcm", "property": "refractive index and optical absorption", "method": {"name": "r²SCAN by independent particles, moved to HSE06's gap, without excitons, local fields, phonons or spin–orbit coupling", "program": "dft", "known_error": "In our tests on 54 crystals with direct gaps over 1.2 eV, it missed the refractive index measured below the gap by 3% on average, while Abbe numbers were about a quarter too high, and absorption near the edge was often only half the measured."}, "notes": ["If p, d or f levels of Bi form a band edge, spin–orbit coupling mixes them, which can brighten a weak or forbidden transition, though not one that parity forbids, and can shrink the spread between polarisations. r²SCAN misplaces the f levels of La, so the transitions from or to them are unreliable.", "The onsets share the error of HSE06's gap. In our tests on 150 semiconductors to which it gave 1 to 4 eV, HSE06 missed the measured gap by 0.3 eV on average, and was up to about 1 eV too narrow in ionic ones.", "Coordinates of k are in the reciprocal axes of the conventional cell.", "The remaining notes are on the crystal's structure and ground state.", "The gap in r²SCAN is typically 20 to 30% too narrow, by our tests."], "values": {"refractive_index_at_long_wavelengths": 2.07, "electronic_permittivity": 4.31, "refractive_index_at_589_nm": 2.15, "refractive_index_at_589_nm_by_polarisation": {"along a": 2.14, "along b": 2.15, "along c": 2.14}, "birefringence_at_long_wavelengths": 0.015, "birefringence_at_589_nm": 0.012, "abbe_number": 18, "onset_of_direct_absorption_at_1_per_μm_eV": 3.27, "onset_above_band_gap_eV": 0.54, "onset_of_direct_absorption_at_10_per_μm_eV": 3.64, "direct_absorption_at_589_nm_per_μm": 0, "efficiency_of_an_ideal_solar_cell_0.5_μm_thick_by_direct_absorption_percent": 2.3}, "structure": {"cell": {"a": 7.856, "b": 11.202, "c": 7.997}, "sites": [["La", "4a", 0, 0, 0], ["La", "8g", 0.2358, 0.2641, 0.25], ["Bi", "4b", 0, 0.5, 0], ["O", "4c", 0, 0.1348, 0.25], ["O", "4c", 0, 0.4314, 0.25], ["O", "4c", 0, 0.8719, 0.25], ["O", "16h", 0.198, 0.3763, 0.5275]], "relaxed_in": "r²SCAN", "starting_structure": "a calculated one from the Alexandria database"}, "ground_state": {"method": "r²SCAN", "program": "dft", "energy_above_hull_meV_per_atom": 0, "magnetic_order": "none"}, "notes_on_the_results": {"notes": ["Every transition is moved up by 0.90 eV, which makes the least direct gap 2.99 eV, as in HSE06. The band gap in HSE06 is 2.72 eV, and without phonons nothing is absorbed between the two.", "The transition across r²SCAN's least direct gap, at a point near k = (0, 0.16, 0), is weak: its Kane energy 2|p|²/m is 0.02 eV, as a mean over polarisations (0.07 along a, 0.00 along b and 0.00 along c). The first transition at that point whose mean Kane energy is 1 eV or more lies 0.71 eV higher.", "Some polarisation reaches 1 per μm at 3.24 eV, and at 3.44 eV all of them do, a spread of 0.20 eV. By axis, it is first reached at 3.26 eV along a, 3.44 eV along b and 3.24 eV along c.", "Up to 10 eV, the mean ε₂, smoothed, has peaks of 2.0 at 4.6 eV and 7.2 at 7.4 eV.", "Sunlight (AM1.5G) offers 3.8 mA/cm² above the band gap of 2.72 eV, of which a film 500 nm thick on a mirror, with no reflection at its front, absorbs 1.1 by direct transitions. With only the radiative loss of a perfect absorber with that gap, a film's efficiency would be 2.3%."]}, "run_times": {"this_property": ["HSE06 single point with band energies (22 atoms, 36 k-points, bands at 1 k-point): 2.0 min on 16 vCPUs (Intel Xeon).", "r²SCAN single point with independent-particle optics, 2 runs (22 atoms, 48 k-points): 15 s (1 k-point for the optics, 105 empty bands) and 4.3 min (145 empty bands) on 4 vCPUs (AMD EPYC).", "Together these used 51 vCPU-minutes."]}}